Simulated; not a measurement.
{"formula": "Dy5Ru19P12", "space_group": "P-62m", "property": "electric field gradients and quadrupole couplings", "method": {"name": "r²SCAN", "program": "our DFT code", "known_error": "In our tests on 74 crystals, 83 quadrupole couplings of various elements lay typically 10% from the measured ones, and within 25% four times in five, though small ones can be far off."}, "notes": ["The gradients are for atoms at rest. Vzz is the tensor's principal value of largest size. A coupling is the size of eQVzz/h, for the isotope's tabulated quadrupole moment Q (Stone, IAEA, INDC(NDS)-0833, 2021). A site's number counts its element's sites in the structure's order.", "In our tests on five metals of lanthanides with 4f in the core, each relaxed in both codes, our DFT code's and VASP's gradients at atoms other than the lanthanide and Pt differed by up to a quarter, and small ones and their asymmetries by more.", "Any hyperfine field from the 4f moments of Dy is left out.", "The remaining notes are on the crystal's structure and ground state.", "Dy is calculated as trivalent, with its 4f electrons held in the core, so their moment and levels are left out. Its PAW file is pslibrary's, regenerated with an added f projector that was set by agreement with VASP."], "caution": "Some of these results are doubtful; see the notes after them.", "structure": {"cell": {"a": 12.437, "c": 3.96}, "sites": [["Dy", "2c", "1/3", "2/3", 0], ["Dy", "3g", 0.1837, 0, 0.5], ["Ru", "1a", 0, 0, 0], ["Ru", "3f", 0.5548, 0, 0], ["Ru", "3g", 0.7172, 0, 0.5], ["Ru", "6j", 0.1851, 0.8078, 0], ["Ru", "6k", 0.1257, 0.4923, 0.5], ["P", "3f", 0.3731, 0, 0], ["P", "3f", 0.8151, 0, 0], ["P", "6k", 0.1716, 0.6944, 0.5]], "relaxed_in": "r²SCAN", "starting_structure": "a calculated one from the Materials Project"}, "values": {"sites": {"Dy1": {"Vzz_1e21_V_per_m2": null}, "Dy2": {"Vzz_1e21_V_per_m2": null}, "Ru1": {"Vzz_1e21_V_per_m2": 15.4, "asymmetry": 0.0, "Vzz_axis": "along c", "isotope": "101Ru", "quadrupole_coupling_size_MHz": 171, "highest_NQR_line_MHz": 51.3}, "Ru2": {"Vzz_1e21_V_per_m2": -8.93, "asymmetry": 0.69, "Vzz_axis": "at right angles to c (towards a neighbouring P)", "isotope": "101Ru", "quadrupole_coupling_size_MHz": 99.3, "highest_NQR_line_MHz": 27.7}, "Ru3": {"Vzz_1e21_V_per_m2": 4.56, "asymmetry": 0.4, "Vzz_axis": "at right angles to c", "isotope": "101Ru", "quadrupole_coupling_size_MHz": 50.7, "highest_NQR_line_MHz": 14.8}, "Ru4": {"Vzz_1e21_V_per_m2": 5.42, "asymmetry": 0.05, "Vzz_axis": "at right angles to c", "isotope": "101Ru", "quadrupole_coupling_size_MHz": 60.3, "highest_NQR_line_MHz": 18.1}, "Ru5": {"Vzz_1e21_V_per_m2": 3.46, "asymmetry": 0.55, "Vzz_axis": "at right angles to c", "isotope": "101Ru", "quadrupole_coupling_size_MHz": 38.5, "highest_NQR_line_MHz": 11.0}, "P1": {"Vzz_1e21_V_per_m2": 3.44, "asymmetry": 0.4}, "P2": {"Vzz_1e21_V_per_m2": -2.24, "asymmetry": 0.52}, "P3": {"Vzz_1e21_V_per_m2": 2.82, "asymmetry": 0.84}}}, "ground_state": {"method": "r²SCAN", "program": "our DFT code", "energy_above_hull_meV_per_atom": 0, "magnetic_order_without_4f_moments": "none"}, "notes_on_the_results": {"notes": ["In 10²¹ V/m², Vzz comes out as +0.84 (asymmetry 0.00) at Dy1 and −5.07 (asymmetry 0.48) at Dy2. That isn't given as a value, since the 4f electrons are frozen as a round shell, which leaves out their own gradient.", "By Löwdin's projections, Ru1's d orbitals hold 7.65 electrons, and dxy + dx²−y² − (dxz + dyz)/2 − dz² is −0.22, with z along the axis of Vzz; Ru2's d orbitals hold 7.40 electrons, and dxy + dx²−y² − (dxz + dyz)/2 − dz² is −0.01, with z along the axis of Vzz; Ru4's d orbitals hold 7.49 electrons, and dxy + dx²−y² − (dxz + dyz)/2 − dz² is −0.13, with z along the axis of Vzz. These counts move charge from anions to cations, so they compare only between sites with like neighbours, and to about 0.03 electron. A positive imbalance makes Vzz more positive, but uneven p orbitals, which aren't counted, often outweigh it.", "At P1, P2 and P3, a coarser mesh of k-points may change the gradient by up to a quarter, or by 0.04 × 10²¹ V/m² where it is small.", "Where the asymmetry is near 1, Vzz's sign and axis say little."]}, "run_times": {"this_property": ["Our DFT code, r²SCAN single point with electric field gradients, 2 runs (36 atoms): 57 s (176 k-points) and 73 s (325 k-points) on 16 vCPUs (AMD EPYC).", "Our DFT code, r²SCAN single point (36 atoms, 208 k-points): 84 s on 16 vCPUs (AMD EPYC).", "Together these used 57 vCPU-minutes."]}}